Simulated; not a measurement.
{"formula": "Y5Bi4Te", "space_group": "I4/m", "property": "Bader charges", "method": {"name": "r²SCAN+rVV10, with Bader's analysis of the density", "program": "our DFT code", "known_error": "In our tests on over 100 crystals, our DFT code's and VASP's mean charges of an element differed by 0.01 e in the median, and by about 0.3 e at most, in perchlorates, where our DFT code's match a calculation with all the electrons."}, "notes": ["A Bader charge is not an oxidation state: in a salt it's usually smaller, and in an alloy it also counts how the atoms share the space.", "Our own script averages the atoms' charges, and gives any maximum of the density on a bond between two like atoms of a non-metal or metalloid to those atoms.", "Electrons between the atoms, as in an electride, count as an atom's unless the density has a maximum there.", "The values leave out spin–orbit coupling."], "structure": {"cell": {"a": 9.906, "c": 6.261}, "sites": [["Y", "2a", 0, 0, 0], ["Y", "8h", 0.1972, 0.3991, 0], ["Bi", "8h", 0.1006, 0.7012, 0], ["Te", "2b", 0, 0, 0.5]], "relaxed_in": "r²SCAN+rVV10", "starting_structure": "a calculated one from the Open Quantum Materials Database"}, "values": {"mean_charges_e": {"Y": 1.7, "Bi": -1.75, "Te": -1.49}, "mean_basin_volumes_Å3": {"Y": 17.4, "Bi": 44.5, "Te": 42.3}}, "ground_state": {"method": "r²SCAN+rVV10", "program": "our DFT code", "energy_above_hull_meV_per_atom": 1, "magnetic_order": "none"}, "run_times": {"this_property": ["Our DFT code, r²SCAN+rVV10 single point with Bader charges (10 atoms, 320 k-points): 20 s on 16 vCPUs (AMD EPYC)."]}}